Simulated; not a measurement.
{"formula": "K2TlPbCl6", "space_group": "P2_1/c", "property": "Bader charges", "method": {"name": "r²SCAN+rVV10, with Bader's analysis of the density", "program": "our DFT code", "known_error": "In our tests on over 100 crystals, our DFT code's and VASP's mean charges of an element differed by 0.01 e in the median, and by about 0.3 e at most, in perchlorates, where our DFT code's match a calculation with all the electrons."}, "notes": ["A Bader charge is not an oxidation state: in a salt it's usually smaller, and in an alloy it also counts how the atoms share the space.", "Our own script averages the atoms' charges, and gives any maximum of the density on a bond between two like atoms of a non-metal or metalloid to those atoms.", "Electrons between the atoms, as in an electride, count as an atom's unless the density has a maximum there.", "The values leave out spin–orbit coupling.", "The remaining notes are on the crystal's structure and ground state.", "Without a U, r²SCAN+rVV10 can turn an insulating oxide or halide with moments into a metal.", "r²SCAN+rVV10 can give a metal moments that are too large, or that the real one lacks, and can choose the wrong order."], "structure": {"cell": {"a": 7.21, "b": 7.876, "c": 12.723, "beta": 123.77}, "sites": [["K", "4e", 0.2135, 0.0889, 0.7484], ["Tl", "2a", 0, 0, 0], ["Pb", "2d", 0.5, 0, 0.5], ["Cl", "4e", 0.119, 0.191, 0.4372], ["Cl", "4e", 0.2542, 0.6926, 0.4363], ["Cl", "4e", 0.377, 0.0435, 0.2486]], "relaxed_in": "r²SCAN+rVV10", "starting_structure": "a calculated one from the Alexandria database"}, "values": {"mean_charges_e": {"K": 0.87, "Tl": 1.01, "Pb": 1.33, "Cl": -0.68}, "mean_basin_volumes_Å3": {"K": 21.8, "Tl": 23.5, "Pb": 23.1, "Cl": 34.9}}, "ground_state": {"method": "r²SCAN+rVV10", "program": "our DFT code", "energy_above_hull_meV_per_atom": 75, "magnetic_order": "antiferromagnetic"}, "run_times": {"this_property": ["Our DFT code, r²SCAN+rVV10 single point with Bader charges (40 atoms, 80 k-points, spin-polarised): 4.4 min on 16 vCPUs (Intel Xeon)."]}}